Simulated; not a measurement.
{"formula": "FeF2", "space_group": "P4_2/mnm", "property": "the elastic constants, and the bulk, shear and Young's moduli", "method": {"name": "small strains, starting from the crystal as relaxed in revTPSS", "program": "VASP 6.6.1", "run_in": "revTPSS", "as_run": ["VASP strained the relaxed crystal, in revTPSS."], "in_general": "The cell is strained slightly along each independent direction, its atoms are relaxed, and the elastic constants are read from the stresses, in the ground state's own method and magnetic order. The moduli are Hill's means for a dense polycrystal at 0 K. They say how a perfect crystal gives at first, and nothing of when it yields or breaks. Our DFT code, VASP or ABINIT gives the forces and stresses, and our own scripts fit the constants to them. Outside our DFT code they also relax the atoms, and they correct VASP's stress for its cutoff."}, "notes": ["VASP strained the relaxed crystal, in revTPSS."], "caution": "Some of these results are doubtful; see the notes after them.", "values": {"bulk_modulus_in_GPa": 101, "shear_modulus_in_GPa": 31, "Young's_modulus_in_GPa": 85}, "structure": {"cell": {"a": 4.679, "c": 3.339}, "sites": [["Fe", "2a", 0, 0, 0], ["F", "4f", 0.3008, 0.3008, 0]], "relaxed_in": "revTPSS", "starting_structure": "a measured one from the Crystallography Open Database"}, "notes_on_the_results": {"notes": ["Elastic constants in GPa (atoms relaxed under strains of about 1%, x along a and y in the plane of a and b): C₁₁ = 114, C₁₂ = 89.3, C₁₃ = 88.5, C₃₃ = 167, C₄₄ = 32.6, C₆₆ = 73.5.", "A polycrystal, by Hill's mean: bulk modulus 101 GPa, shear modulus 31.2 GPa, Young's modulus 84.8 GPa, Poisson's ratio 0.36. The crystal is so anisotropic that the mean is only a rough guide, since Reuss's and Voigt's bounds put the shear modulus between 26.1 and 36.2 GPa."]}, "run_times": {"this_calculation": ["The learned potential PET-OMat, finite-difference Hessian to precondition DFT's relaxation, 5 runs (6 atoms): 9 to 11 s each on 4 vCPUs (AMD EPYC), summing to 50 s.", "VASP, revTPSS relaxation in a fixed cell for the elastic constants, 5 runs (6 atoms, 216 k-points, spin-polarised): from 2.6 min (3 steps) to 8.8 min (4 steps) on 16 vCPUs, summing to 26 min.", "Together these used 7.0 vCPU-hours."]}}